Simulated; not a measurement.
{"film": "amorphous In–Ga oxide (In:Ga = 1:1)", "defect": "one added H", "method": "Plane-wave PAW DFT in VASP 6.6.1, with the potentials In_d, Ga_d_GW, Zn, O and H, at 450 eV, in a periodic amorphous cell of about 72 metal atoms, made self-consistent at the one k-point (¼, ¼, ¼). Each run begins with a rough one in PBEsol, which in a charged cell gives a BRMIX warning, as it starts from neutral atoms. Every run is a single point at a structure that r²SCAN relaxed in our DFT code, in a cell that a learned potential had quenched. A defect's structure is a minimum from a search about one site. It needn't be the lowest there, nor its charge the stable one. The cell has one defect for about 100 O, and a uniform background cancels any charge. Its O are matched to the perfect film's by the least movement, which also names any vacant site, and a distance from the defect is from the nearest of that site and its H. r²SCAN and LAK are meta-GGAs, and HSE06 is a screened hybrid. A quadrupole coupling, as NMR sees it, is C_Q = eQV_zz/h, where V_zz is the largest principal value in size of the electric field gradient at the nucleus, with the atoms at rest and no spin. η is that tensor's asymmetry, from 0 to 1, and near 1 the sign of C_Q means little. Q is 2.85783 for ²H, −25.58 for ¹⁷O, 772 for ¹¹⁵In, 107 for ⁷¹Ga and 122 for ⁶⁷Zn, in mb (Pyykkö, Mol. Phys. 116, 1328, 2018), the last good to 8%. The cores are frozen, so their polarisation is left out. The atoms described are any H, any hydroxyl's O, the nearest metal to any H on metal and, where electrons are trapped, the nearby metal or pair of metals whose spheres gain most s electrons in r²SCAN. Beside an H, those must also match the metals that hold the electrons in our DFT code. If that leaves no O or no metal, the most changed one is added, which is that within 4 Å whose 1s level the defect moves most, up or down. In, Ga and Zn count as bonded to O within 2.65, 2.35 and 2.5 Å, and to H within 2.45, 2.2 and 2.25, and H to O within 1.3. Sites with no such form, which can be most of them, give no value. Two sites that lead to one form count once, and a quantity is over those that have it in all its methods.", "film's_making": "The film is modelled by 8 cubic, periodic and stoichiometric cells of 180 atoms, with no surface and no hydrogen of their own. A learned potential cooled each from a melt, at 10 K/ps from 1,900 to 700 K, at no pressure. r²SCAN relaxed the cells to zero pressure, though a cube keeps a shear stress of about 1 GPa, and aged them: it put a vacancy (neutral, and +2) or a proton at each O, or a hydride beside each metal atom, relaxed, undid that and relaxed again, and kept any form that was over 0.04 eV lower with no O–O or metal–metal bond. A wider search can still find lower ones. A sputtered or ALD film isn't made so, and its structure may differ.", "known_errors": "Against PySCF's r²SCAN with all electrons in 11 small molecules, the gradients at In, Ga and Zn were on average 10 to 12% too small with the usual potentials, and 2 to 4% with semicore ones, which free the next s and p shells. With either they were about 4% too small at O, and 3% too large at H. In four cells of amorphous InGaZnO₄, semicore potentials raised In's by 10%, Ga's by 9% and Zn's by 4%. No value here is corrected for that. In five defects' cells with the usual potentials, a cutoff of 600 eV or four k-points moved an element's in r²SCAN by under 1% on average. No larger cell was tried, and no second code has repeated a film.", "lab_check": "Against seven measured couplings of Zn, Ga and O in crystalline oxides and hydroxides, r²SCAN's median miss was 20%, which misses our bar of 15%, LAK's 20% and HSE06's 18%. r²SCAN's were 20 to 26% too small at three Ga, 43% at the one Zn, and up to 17% too large at three O. With semicore potentials, which we tried afterwards, its median miss was 18%. We found none at In or H, or in a film.", "summary_of": "Quadrupole couplings", "density_g/cm³": 6.02, "cells": 8, "the size of ²H's C_Q at a hydroxyl's H at charge +1, in MHz": {"values": 32, "how_many_of_those_are_of_a_form_that": {"lies over another that a wider search found at its site": 3, "leaves a lasting rearrangement of the film": 9}, "mean": {"r²SCAN": 0.222, "LAK": 0.22, "HSE06": 0.223}, "standard_deviation": {"r²SCAN": 0.057, "LAK": 0.059, "HSE06": 0.058}, "least": {"r²SCAN": 0.055, "LAK": 0.047, "HSE06": 0.053}, "most": {"r²SCAN": 0.297, "LAK": 0.298, "HSE06": 0.299}, "mean_by_the_atom's_neighbours,_or_for_a_hydroxyl's_H_by_its_O's": {"In2 (5 values)": {"r²SCAN": 0.252, "LAK": 0.251, "HSE06": 0.253}, "In2Ga (9 values)": {"r²SCAN": 0.21, "LAK": 0.207, "HSE06": 0.21}, "In3 (5 values)": {"r²SCAN": 0.233, "LAK": 0.232, "HSE06": 0.235}, "InGa (9 values)": {"r²SCAN": 0.212, "LAK": 0.211, "HSE06": 0.213}}}, "the size of ²H's C_Q at a hydroxyl's H at charge −1 (with two electrons trapped on metals), in MHz": {"values": 32, "how_many_of_those_are_of_a_form_that": {"leaves a lasting rearrangement of the film": 23, "is of a sort that in HSE06 is almost never as stable as charge +1, except in Ga-rich films with no In": 32, "is shallow in r²SCAN, and may ionise in a larger cell": 10, "relaxes to another structure in HSE06": 2, "lies over another that a wider search found at its site": 4}, "mean": {"r²SCAN": 0.228, "LAK": 0.226, "HSE06": 0.229}, "standard_deviation": {"r²SCAN": 0.044, "LAK": 0.046, "HSE06": 0.045}, "least": {"r²SCAN": 0.146, "LAK": 0.14, "HSE06": 0.146}, "most": {"r²SCAN": 0.29, "LAK": 0.291, "HSE06": 0.293}, "mean_by_the_atom's_neighbours,_or_for_a_hydroxyl's_H_by_its_O's": {"Ga2 (3 values)": {"r²SCAN": 0.19, "LAK": 0.187, "HSE06": 0.19}, "In2Ga (9 values)": {"r²SCAN": 0.24, "LAK": 0.239, "HSE06": 0.242}, "In3 (7 values)": {"r²SCAN": 0.237, "LAK": 0.236, "HSE06": 0.239}, "InGa (7 values)": {"r²SCAN": 0.235, "LAK": 0.234, "HSE06": 0.236}, "InGa2 (3 values)": {"r²SCAN": 0.213, "LAK": 0.211, "HSE06": 0.215}}}, "the size of ²H's C_Q at an H on metal at charge −1, in MHz": {"values": 32, "how_many_of_those_are_of_a_form_that": {"is of a sort that usually isn't the lowest at this charge": 32, "leaves a lasting rearrangement of the film": 10}, "mean": {"r²SCAN": 0.069, "LAK": 0.072, "HSE06": 0.071}, "standard_deviation": {"r²SCAN": 0.021, "LAK": 0.022, "HSE06": 0.021}, "least": {"r²SCAN": 0.032, "LAK": 0.033, "HSE06": 0.034}, "most": {"r²SCAN": 0.106, "LAK": 0.109, "HSE06": 0.108}, "mean_by_the_atom's_neighbours,_or_for_a_hydroxyl's_H_by_its_O's": {"Ga2 (3 values)": {"r²SCAN": 0.071, "LAK": 0.074, "HSE06": 0.073}, "In (4 values)": {"r²SCAN": 0.056, "LAK": 0.059, "HSE06": 0.057}, "In2 (7 values)": {"r²SCAN": 0.059, "LAK": 0.061, "HSE06": 0.06}, "InGa (14 values)": {"r²SCAN": 0.08, "LAK": 0.083, "HSE06": 0.082}}}, "the size of ¹¹⁵In's C_Q at a metal with a share of the trapped electrons at charge −1 (with two electrons trapped on metals), in MHz": {"values": 47, "how_many_of_those_are_of_a_form_that": {"leaves a lasting rearrangement of the film": 33, "is of a sort that in HSE06 is almost never as stable as charge +1, except in Ga-rich films with no In": 47, "is shallow in r²SCAN, and may ionise in a larger cell": 13, "relaxes to another structure in HSE06": 3, "lies over another that a wider search found at its site": 5}, "mean": {"r²SCAN": 293, "LAK": 302, "HSE06": 311}, "standard_deviation": {"r²SCAN": 81, "LAK": 82, "HSE06": 86}, "least": {"r²SCAN": 135, "LAK": 138, "HSE06": 144}, "most": {"r²SCAN": 474, "LAK": 485, "HSE06": 502}, "mean_by_the_atom's_neighbours,_or_for_a_hydroxyl's_H_by_its_O's": {"3 O (8 values)": {"r²SCAN": 368, "LAK": 376, "HSE06": 391}, "4 O (26 values)": {"r²SCAN": 277, "LAK": 286, "HSE06": 295}, "5 O (11 values)": {"r²SCAN": 267, "LAK": 276, "HSE06": 285}}}, "the size of ¹¹⁵In's C_Q at the most changed metal within 4 Å at charge +1, in MHz": {"values": 19, "how_many_of_those_are_of_a_form_that": {"lies over another that a wider search found at its site": 2, "leaves a lasting rearrangement of the film": 7}, "mean": {"r²SCAN": 217, "LAK": 215, "HSE06": 229}, "standard_deviation": {"r²SCAN": 76, "LAK": 75, "HSE06": 80}, "least": {"r²SCAN": 68, "LAK": 67, "HSE06": 72}, "most": {"r²SCAN": 342, "LAK": 338, "HSE06": 362}, "mean_by_the_atom's_neighbours,_or_for_a_hydroxyl's_H_by_its_O's": {"5 O (13 values)": {"r²SCAN": 230, "LAK": 227, "HSE06": 242}, "6 O (5 values)": {"r²SCAN": 168, "LAK": 166, "HSE06": 177}}}, "the size of ¹¹⁵In's C_Q at the nearest metal to an H on metal at charge −1, in MHz": {"values": 12, "how_many_of_those_are_of_a_form_that": {"is of a sort that usually isn't the lowest at this charge": 12, "leaves a lasting rearrangement of the film": 4}, "mean": {"r²SCAN": 277, "LAK": 274, "HSE06": 289}, "standard_deviation": {"r²SCAN": 89, "LAK": 86, "HSE06": 93}, "least": {"r²SCAN": 174, "LAK": 175, "HSE06": 184}, "most": {"r²SCAN": 448, "LAK": 439, "HSE06": 467}, "mean_by_the_atom's_neighbours,_or_for_a_hydroxyl's_H_by_its_O's": {"4 O and 1 H (4 values)": {"r²SCAN": 230, "LAK": 228, "HSE06": 240}, "5 O and 1 H (6 values)": {"r²SCAN": 258, "LAK": 257, "HSE06": 270}}}, "the size of ¹⁷O's C_Q at a hydroxyl's O at charge +1, in MHz": {"values": 32, "how_many_of_those_are_of_a_form_that": {"lies over another that a wider search found at its site": 3, "leaves a lasting rearrangement of the film": 9}, "mean": {"r²SCAN": 5.51, "LAK": 5.63, "HSE06": 5.57}, "standard_deviation": {"r²SCAN": 1.16, "LAK": 1.12, "HSE06": 1.18}, "least": {"r²SCAN": 1.91, "LAK": 1.92, "HSE06": 1.94}, "most": {"r²SCAN": 6.88, "LAK": 7.08, "HSE06": 6.96}, "mean_by_the_atom's_neighbours,_or_for_a_hydroxyl's_H_by_its_O's": {"In2 (5 values)": {"r²SCAN": 5.8, "LAK": 5.9, "HSE06": 5.89}, "In2Ga (9 values)": {"r²SCAN": 5.02, "LAK": 5.21, "HSE06": 5.04}, "In3 (5 values)": {"r²SCAN": 4.92, "LAK": 5.24, "HSE06": 4.88}, "InGa (9 values)": {"r²SCAN": 5.88, "LAK": 5.86, "HSE06": 5.99}}}, "the size of ¹⁷O's C_Q at a hydroxyl's O at charge −1 (with two electrons trapped on metals), in MHz": {"values": 32, "how_many_of_those_are_of_a_form_that": {"leaves a lasting rearrangement of the film": 23, "is of a sort that in HSE06 is almost never as stable as charge +1, except in Ga-rich films with no In": 32, "is shallow in r²SCAN, and may ionise in a larger cell": 10, "relaxes to another structure in HSE06": 2, "lies over another that a wider search found at its site": 4}, "mean": {"r²SCAN": 5.34, "LAK": 5.56, "HSE06": 5.36}, "standard_deviation": {"r²SCAN": 1.03, "LAK": 0.98, "HSE06": 1.04}, "least": {"r²SCAN": 3.15, "LAK": 3.53, "HSE06": 3.1}, "most": {"r²SCAN": 6.9, "HSE06": 7.09}, "mean_by_the_atom's_neighbours,_or_for_a_hydroxyl's_H_by_its_O's": {"Ga2 (3 values)": {"r²SCAN": 6.07, "LAK": 6.0, "HSE06": 6.14}, "In2Ga (9 values)": {"r²SCAN": 5.25, "LAK": 5.56, "HSE06": 5.26}, "In3 (7 values)": {"r²SCAN": 4.96, "LAK": 5.33, "HSE06": 4.92}, "InGa (7 values)": {"r²SCAN": 6.22, "LAK": 6.3, "HSE06": 6.29}, "InGa2 (3 values)": {"r²SCAN": 4.65, "LAK": 4.96, "HSE06": 4.68}}}, "the size of ¹⁷O's C_Q at the most changed O within 4 Å at charge −1, in MHz": {"values": 32, "how_many_of_those_are_of_a_form_that": {"is of a sort that usually isn't the lowest at this charge": 32, "leaves a lasting rearrangement of the film": 10}, "mean": {"r²SCAN": 4.12, "LAK": 3.88, "HSE06": 4.28}, "standard_deviation": {"r²SCAN": 1.16, "LAK": 1.05, "HSE06": 1.21}, "least": {"r²SCAN": 1.66, "LAK": 1.56, "HSE06": 1.73}, "most": {"r²SCAN": 5.87, "LAK": 5.54, "HSE06": 6.09}, "mean_by_the_atom's_neighbours,_or_for_a_hydroxyl's_H_by_its_O's": {"Ga3 (3 values)": {"r²SCAN": 4.9, "LAK": 4.58, "HSE06": 5.09}, "In2Ga (7 values)": {"r²SCAN": 4.2, "LAK": 3.89, "HSE06": 4.42}, "In2Ga2 (4 values)": {"r²SCAN": 2.97, "LAK": 2.88, "HSE06": 3.03}, "In3Ga (5 values)": {"r²SCAN": 2.86, "LAK": 2.75, "HSE06": 2.94}, "InGa2 (11 values)": {"r²SCAN": 5.01, "LAK": 4.69, "HSE06": 5.19}}}, "the size of ⁷¹Ga's C_Q at a metal with a share of the trapped electrons at charge −1 (with two electrons trapped on metals), in MHz": {"values": 11, "how_many_of_those_are_of_a_form_that": {"leaves a lasting rearrangement of the film": 9, "is of a sort that in HSE06 is almost never as stable as charge +1, except in Ga-rich films with no In": 11, "is shallow in r²SCAN, and may ionise in a larger cell": 4, "lies over another that a wider search found at its site": 1}, "mean": {"r²SCAN": 18.2, "LAK": 19.6, "HSE06": 19.2}, "standard_deviation": {"r²SCAN": 6.3, "LAK": 6.6, "HSE06": 6.7}, "least": {"r²SCAN": 8.5, "LAK": 10.2, "HSE06": 9.0}}, "the size of ⁷¹Ga's C_Q at the most changed metal within 4 Å at charge +1, in MHz": {"values": 13, "how_many_of_those_are_of_a_form_that": {"leaves a lasting rearrangement of the film": 2, "lies over another that a wider search found at its site": 1}, "mean": {"r²SCAN": 17.2, "LAK": 17.3, "HSE06": 17.9}, "standard_deviation": {"r²SCAN": 6.2, "LAK": 6.3, "HSE06": 6.5}, "least": {"r²SCAN": 7.1, "LAK": 7.1, "HSE06": 7.3}, "most": {"r²SCAN": 29.8, "LAK": 30.0}, "mean_by_the_atom's_neighbours,_or_for_a_hydroxyl's_H_by_its_O's": {"4 O (8 values)": {"r²SCAN": 17.1, "LAK": 17.1, "HSE06": 17.8}, "5 O (5 values)": {"r²SCAN": 17.3, "LAK": 17.5, "HSE06": 18.0}}}, "the size of ⁷¹Ga's C_Q at the nearest metal to an H on metal at charge −1, in MHz": {"values": 20, "how_many_of_those_are_of_a_form_that": {"is of a sort that usually isn't the lowest at this charge": 20, "leaves a lasting rearrangement of the film": 6}, "mean": {"r²SCAN": 19.2, "LAK": 19.2, "HSE06": 19.7}, "standard_deviation": {"r²SCAN": 6.6, "LAK": 6.6, "HSE06": 6.8}, "least": {"r²SCAN": 9.4, "LAK": 9.5, "HSE06": 9.9}, "most": {"r²SCAN": 30.1, "LAK": 30.2}, "mean_by_the_atom's_neighbours,_or_for_a_hydroxyl's_H_by_its_O's": {"3 O and 1 H (7 values)": {"r²SCAN": 22.4, "LAK": 22.4, "HSE06": 23.1}, "4 O and 1 H (12 values)": {"r²SCAN": 17.4, "LAK": 17.5, "HSE06": 17.9}}}}